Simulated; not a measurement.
{"formula": "Pd2PtBi2", "space_group": "R-3m", "property": "plasma frequency and Fermi velocity", "method": {"name": "r²SCAN", "program": "The DFT code and BoltzTraP2 26.3.1", "known_error": "In our tests on 28 metals, its plasma frequencies missed the measured ones by 13% in the median and were mostly too high, most of all in the magnets Fe and FeSn, at 1.7 and 2.6 times the measured."}, "notes": ["BoltzTraP2 interpolated the bands from 554 irreducible k-points. The sums over the Fermi surface are at 300 K, without spin–orbit coupling. The plasma frequency is Drude's, unscreened. All electrons are taken to have one mean free path λ, which isn't calculated. Correlations that make electrons heavier are left out."], "structure": {"cell": {"a": 4.191, "c": 20.957}, "sites": [["Pd", "6c", 0, 0, 0.1356], ["Pt", "3a", 0, 0, 0], ["Bi", "6c", 0, 0, 0.4061]], "relaxed_in": "r²SCAN", "starting_structure": "a calculated one from the Alexandria database"}, "values": {"plasma_frequency_eV": 6.1, "rms_fermi_velocity_1e5_m_per_s": 8.47, "resistivity_times_mean_free_path_1e-16_ohm_m2": 11.5, "lowest_plasma_frequency_eV": 5.45, "highest_plasma_frequency_eV": 6.41, "resistivity_times_mean_free_path_along_best_axis_1e-16_ohm_m2": 10.4, "resistivity_times_mean_free_path_along_worst_axis_1e-16_ohm_m2": 14.6}, "ground_state": {"method": "r²SCAN", "program": "dft", "energy_above_hull_meV_per_atom": 63, "magnetic_order": "none"}, "notes_on_the_results": {"notes": ["The plasma frequency is 6.41 eV in the ab plane and 5.45 along c, with a root mean square of 6.10. On their own k-mesh, these sums have 0.42 states per eV and atom at the Fermi level.", "The resistivity times λ is 10.4 × 10⁻¹⁶ Ω m² in the ab plane and 14.6 along c, with a harmonic mean of 11.5.", "The remaining notes are on the crystal's structure and ground state.", "The crystal's relaxation began in space group C2/m with 5 atoms in the primitive cell, and ended within 0.03 Å of the higher symmetry of space group R-3m."]}, "run_times": {"this_property": ["r²SCAN single point with band energies (5 atoms, 480 k-points, bands at 204 k-points): 27 s on 4 vCPUs (AMD EPYC).", "r²SCAN single point with band energies, 2 runs (5 atoms, 480 k-points): 10 s (bands at 320 k-points) and 12 s (bands at 554 k-points) on 16 vCPUs (AMD EPYC).", "BoltzTraP2, band interpolation and Boltzmann transport, 2 runs (5 atoms, 5 bands): 12 s (554 irreducible k-points) and 15 s (204 irreducible k-points) on 4 vCPUs (AMD EPYC).", "Together these used 9.5 vCPU-minutes."]}}